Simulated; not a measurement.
{"formula": "Cs5Ga3Se7", "space_group": "C2/m", "property": "band gap", "method": {"name": "HSE06, without phonons or spin–orbit coupling, but for the values that name the coupling", "program": "dft", "known_error": "In our tests on 150 semiconductors to which it gave 1 to 4 eV, HSE06 missed the measured gap by 0.3 eV on average, and was up to about 1 eV too narrow in ionic ones."}, "notes": ["Coordinates of k are in the reciprocal axes of the conventional cell."], "values": {"band_gap_eV": 3.25, "gap_type": "direct", "valence_top_at": "Γ", "conduction_bottom_at": "Γ", "least_direct_gap_eV": 3.25, "band_gap_with_spin_orbit_eV": 3.22}, "structure": {"cell": {"a": 18.158, "b": 12.712, "c": 9.69, "beta": 108.6}, "sites": [["Cs", "4g", 0, 0.1478, 0], ["Cs", "4h", 0, 0.2866, 0.5], ["Cs", "4i", 0.4233, 0, 0.8066], ["Cs", "8j", 0.2321, 0.2052, 0.7814], ["Ga", "4i", 0.0717, 0, 0.4418], ["Ga", "4i", 0.2132, 0, 0.3158], ["Ga", "4i", 0.3479, 0, 0.1642], ["Se", "4i", 0.0663, 0, 0.6884], ["Se", "4i", 0.2031, 0, 0.0635], ["Se", "4i", 0.3517, 0, 0.4243], ["Se", "8j", 0.0968, 0.3454, 0.8944], ["Se", "8j", 0.1438, 0.1448, 0.3849]], "relaxed_in": "r²SCAN+rVV10", "starting_structure": "a measured one from the Crystallography Open Database"}, "ground_state": {"method": "r²SCAN+rVV10", "program": "dft", "energy_above_hull_meV_per_atom": 7, "band_gap_eV": 2.61, "magnetic_order": "none"}, "notes_on_the_results": {"notes": ["The conduction bands are as low at a point near k = (0.04, 0, 0.35), to within 0.01 eV.", "The gap with spin–orbit coupling is HSE06's, less the 0.03 eV that the coupling takes from the gap in r²SCAN on this structure."]}, "run_times": {"this_property": ["HSE06 single point with band energies (30 atoms, 9 k-points, bands at 6 k-points): 77 s on 32 vCPUs (AMD EPYC).", "r²SCAN single point (30 atoms, 12 k-points): 35 s on 4 vCPUs (AMD EPYC).", "r²SCAN single point (30 atoms, 36 k-points): 18 s on 16 vCPUs (AMD EPYC).", "r²SCAN single point with band energies, 3 runs (30 atoms, 12 k-points): from 24 s (bands at 24 k-points) to 73 s (bands at 68 k-points) on 16 vCPUs (AMD EPYC), summing to 2.1 min.", "r²SCAN+SOC single point with band energies (30 atoms, 12 k-points, with a search for the band edges over many further k-points): 42 s on 16 vCPUs (AMD EPYC).", "Together these used 93 vCPU-minutes.", "Of these, the runs added for a study of the band edges with spin–orbit coupling (methods run: r²SCAN, r²SCAN+SOC) used 52 vCPU-minutes.", "A calculation may also rest on runs that weren't added for it."]}}